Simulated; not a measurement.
{"formula": "AgSnF5", "space_group": "C2/c", "property": "Mössbauer parameters", "of": {"nucleus": "119Sn"}, "method": {"name": "r²SCAN", "program": "dft", "known_error": "In our tests its isomer shifts missed 27 measured ones by 0.12 mm/s on average, and its splittings were typically a quarter off, and too large for tin(II)."}, "notes": ["The parameters are for atoms at rest. Velocities are for the γ ray of 23.87 keV. The splitting has the sign of eQVzz, for the excited level's tabulated quadrupole moment Q of −132 mb (Stone, IAEA, INDC(NDS)-0833, 2021).", "The isomer shift is against CaSnO₃ or SnO₂, from the density at the nucleus by a straight line that is fitted to the measured shifts of 27 sites. How well it ranks similar crystals hasn't been tested.", "Spin–orbit coupling is left out, which can move the gradients at and beside Sn. In our tests it moved some heavy elements' by next to nothing, and Bi's in Bi₂Se₃ by over half.", "The remaining notes are on the crystal's structure and ground state.", "r²SCAN puts Cu's and Ag's filled d levels too high, so such a compound's gap is typically 1 to 2 eV too narrow, and can close."], "values": {"sites": {"Sn": {"isomer_shift_mm_per_s": -0.18, "quadrupole_splitting_mm_per_s": -1.61, "Vzz_1e21_V_per_m2": 19.4, "asymmetry": 0.16, "Vzz_axis": "towards a neighbouring F"}}}, "structure": {"cell": {"a": 9.198, "b": 6.723, "c": 8.168, "beta": 113.83}, "sites": [["Ag", "4e", 0, 0.4852, 0.25], ["Sn", "4a", 0, 0, 0], ["F", "4e", 0, 0.0305, 0.25], ["F", "8f", 0.0453, 0.2842, 1.003], ["F", "8f", 0.2248, 0.0605, 0.6089]], "relaxed_in": "r²SCAN", "starting_structure": "a calculated one from the Alexandria database"}, "ground_state": {"method": "r²SCAN", "program": "dft", "energy_above_hull_meV_per_atom": 2, "magnetic_order": "none"}, "notes_on_the_results": {"notes": ["By Löwdin's projections, Sn's valence shell holds 0.72 s and 1.18 p electrons, of which the p orbital along the axis of Vzz holds 0.39 electrons, and the two across it 0.39 each on average. These counts move charge from anions to cations, so they compare only between sites with like neighbours, and to about 0.03 electron. In our tests an imbalance of under 0.2 electron followed the gradient poorly. In a few test crystals an s electron was worth about +3.6 mm/s of shift, and a p electron −0.4."]}, "run_times": {"this_property": ["r²SCAN single point with electric field gradients (14 atoms, 180 k-points): 18 s on 4 vCPUs (AMD EPYC).", "r²SCAN single point (14 atoms, 180 k-points): 28 s on 4 vCPUs (AMD EPYC).", "Together these used 3.1 vCPU-minutes."]}}